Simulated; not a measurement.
{"series": "added Br, on bare Rh(111)", "what_changes": "the coverage", "about": "These values are gathered from the members' own records, and the series may have further members that aren't given here. A pair of members is compared in the methods that have both. The methods disagree on it if two put it in opposite orders, each by more than any stated margin, and it's otherwise too close to tell if one is within that margin. Signs are counted likewise. A percentage is null where the mean size is within the margin. Agreement between methods doesn't show that they're right.", "quantities": [{"quantity": "the mean energy of 1/2 Br₂(g) → Br(surface), in eV", "methods_and_checks": ["r²SCAN+rVV10, on the lowest structures that a search on learned potentials and DFT's relaxations found. A mean or a change counts from the starting surface. RPBE and rev-vdW-DF2 are single points on the r²SCAN+rVV10 structures and lattice, and of those only rev-vdW-DF2 has dispersion. The cell keeps the untreated lattice, so a modified layer can be strained. Energies have no zero-point, thermal or spin–orbit terms, and none is a barrier. Against measurements, r²SCAN+rVV10 overbound atoms on metals by a mean 12% of their bonds (28% for halogens), where RPBE erred by 5%, and its shifts of levels were off by 38%. Both missed our marks."], "members": [{"member": "1.3 per nm², or 1/12 for each (1×1) cell of the unreconstructed face", "note": "The added atoms lie on the surface, and break none of its back bonds. Its own record lists a doubt.", "r²SCAN+rVV10": -2.42, "RPBE": -1.58, "rev-vdW-DF2": -2.15}, {"member": "4.0 per nm², or 1/4 for each (1×1) cell of the unreconstructed face", "note": "The added atoms lie on the surface, and break none of its back bonds. Its own record lists a doubt.", "r²SCAN+rVV10": -2.41, "RPBE": -1.55, "rev-vdW-DF2": -2.11}, {"member": "5.4 per nm², or 1/3 for each (1×1) cell of the unreconstructed face", "note": "The added atoms lie on the surface, and break none of its back bonds. Its own record lists a doubt.", "r²SCAN+rVV10": -2.38, "RPBE": -1.49, "rev-vdW-DF2": -2.08}, {"member": "8.0 per nm², or 1/2 for each (1×1) cell of the unreconstructed face", "note": "The added atoms lie on the surface, and break none of its back bonds. Its own record lists a doubt.", "r²SCAN+rVV10": -1.85, "RPBE": -0.98, "rev-vdW-DF2": -1.62}, {"member": "12.1 per nm², or 3/4 for each (1×1) cell of the unreconstructed face", "note": "Back bonds broken in the cell: 9. Added atoms that lie beneath a neighbour: 3. Atoms other than H, N, O, S and halogens that lie over 1.2 Å from the starting places that they best match: 1 Rh (up to 5.3 Å; 1 lifted by over 1.5 Å, and at most 3.8). Its own record lists a doubt.", "r²SCAN+rVV10": -1.42, "RPBE": -0.7, "rev-vdW-DF2": -1.22}, {"member": "16.1 per nm², or 1 for each (1×1) cell of the unreconstructed face", "note": "Back bonds broken in the cell: 17. Added atoms that lie beneath a neighbour: 5. Atoms other than H, N, O, S and halogens that lie over 1.2 Å from the starting places that they best match: 2 Rh (up to 5.0 Å; 2 lifted by over 1.5 Å, and at most 3.9). Its own record lists a doubt.", "r²SCAN+rVV10": -1.25, "RPBE": -0.57, "rev-vdW-DF2": -1.07}], "agreement": {"margin": 0.03, "all methods": {"on_each_member's_sign": {"agree": 6, "disagree": 0}, "on_each_pair's_order": {"agree": 13, "disagree": 0, "too_close_to_tell": 2}}, "RPBE against r²SCAN+rVV10": {"on_each_member's_sign": {"agree": 6, "disagree": 0}, "on_each_pair's_order": {"agree": 13, "disagree": 0, "too_close_to_tell": 2}, "mean_difference": 0.81, "mean_absolute_difference_as_percent_of_the_mean_size": 41.4, "mean_absolute_difference_in_changes_between_members_as_percent_of_their_mean_size": 16.3}, "rev-vdW-DF2 against r²SCAN+rVV10": {"on_each_member's_sign": {"agree": 6, "disagree": 0}, "on_each_pair's_order": {"agree": 13, "disagree": 0, "too_close_to_tell": 2}, "mean_difference": 0.247, "mean_absolute_difference_as_percent_of_the_mean_size": 12.6, "mean_absolute_difference_in_changes_between_members_as_percent_of_their_mean_size": 10.1}}}, {"quantity": "the change of the work function, in eV", "methods_and_checks": [{"for": ["1.3 per nm², or 1/12 for each (1×1) cell of the unreconstructed face", "4.0 per nm², or 1/4 for each (1×1) cell of the unreconstructed face", "5.4 per nm², or 1/3 for each (1×1) cell of the unreconstructed face", "8.0 per nm², or 1/2 for each (1×1) cell of the unreconstructed face"], "about": "r²SCAN+rVV10, on the lowest structures that a search on learned potentials and DFT's relaxations found. A mean or a change counts from the starting surface. RPBE and rev-vdW-DF2 are single points on the r²SCAN+rVV10 structures and lattice, and of those only rev-vdW-DF2 has dispersion. The cell keeps the untreated lattice, so a modified layer can be strained. Energies have no zero-point, thermal or spin–orbit terms, and none is a barrier. Against measurements, r²SCAN+rVV10 overbound atoms on metals by a mean 12% of their bonds (28% for halogens), where RPBE erred by 5%, and its shifts of levels were off by 38%. Both missed our marks."}, {"for": ["12.1 per nm², or 3/4 for each (1×1) cell of the unreconstructed face", "16.1 per nm², or 1 for each (1×1) cell of the unreconstructed face"], "about": "r²SCAN+rVV10, on the lowest structures that a search on learned potentials and DFT's relaxations found. A mean or a change counts from the starting surface. RPBE and rev-vdW-DF2 are single points on the r²SCAN+rVV10 structures and lattice, and of those only rev-vdW-DF2 has dispersion. The cell keeps the untreated lattice, so a modified layer can be strained. Energies have no zero-point, thermal or spin–orbit terms, and none is a barrier. Against measurements, r²SCAN+rVV10 overbound atoms on metals by a mean 12% of their bonds (28% for halogens), where RPBE erred by 5%, and its shifts of levels were off by 38%. Both missed our marks. A rebuilt layer's shift of levels depends on the structure that its search ended in, which all the methods share. In 76 such layers a second search moved it by a mean 22% (0.24 eV) in r²SCAN+rVV10, and by up to 2 eV, with a change of sign. It moved 78 plain overlayers' shifts by a mean 4%, and seven of those by 0.05 to 0.5 eV."}], "members": [{"member": "1.3 per nm², or 1/12 for each (1×1) cell of the unreconstructed face", "note": "Its own record lists a doubt.", "r²SCAN+rVV10": -0.17, "RPBE": -0.18, "rev-vdW-DF2": -0.24}, {"member": "4.0 per nm², or 1/4 for each (1×1) cell of the unreconstructed face", "note": "Its own record lists a doubt.", "r²SCAN+rVV10": -0.4, "RPBE": -0.42, "rev-vdW-DF2": -0.56}, {"member": "5.4 per nm², or 1/3 for each (1×1) cell of the unreconstructed face", "note": "Its own record lists a doubt.", "r²SCAN+rVV10": -0.42, "RPBE": -0.44, "rev-vdW-DF2": -0.6}, {"member": "8.0 per nm², or 1/2 for each (1×1) cell of the unreconstructed face", "note": "Its own record lists a doubt.", "r²SCAN+rVV10": 0.09, "RPBE": 0.0, "rev-vdW-DF2": -0.16}, {"member": "12.1 per nm², or 3/4 for each (1×1) cell of the unreconstructed face", "note": "Its own record lists a doubt.", "r²SCAN+rVV10": 1.4, "RPBE": 1.28, "rev-vdW-DF2": 1.05}, {"member": "16.1 per nm², or 1 for each (1×1) cell of the unreconstructed face", "note": "Its own record lists a doubt.", "r²SCAN+rVV10": 1.56, "RPBE": 1.41, "rev-vdW-DF2": 1.18}], "agreement": {"margin": 0.03, "all methods": {"on_each_member's_sign": {"agree": 5, "disagree": 1}, "on_each_pair's_order": {"agree": 14, "disagree": 0, "too_close_to_tell": 1}}, "RPBE against r²SCAN+rVV10": {"on_each_member's_sign": {"agree": 5, "disagree": 0, "too_close_to_tell": 1}, "on_each_pair's_order": {"agree": 14, "disagree": 0, "too_close_to_tell": 1}, "mean_difference": -0.0683, "mean_absolute_difference_as_percent_of_the_mean_size": 10.1, "mean_absolute_difference_in_changes_between_members_as_percent_of_their_mean_size": 6.9}, "rev-vdW-DF2 against r²SCAN+rVV10": {"on_each_member's_sign": {"agree": 5, "disagree": 1}, "on_each_pair's_order": {"agree": 14, "disagree": 0, "too_close_to_tell": 1}, "mean_difference": -0.232, "mean_absolute_difference_as_percent_of_the_mean_size": 34.4, "mean_absolute_difference_in_changes_between_members_as_percent_of_their_mean_size": 14.1}}}, {"quantity": "the energy to take off Rh(g), in eV", "methods_and_checks": ["r²SCAN+rVV10. Each value is one local removal from the lowest structure that a search found, with ligands from within 5 Å. What stays behind was only relaxed, so a value is an upper bound, and can jump by several eV between members with the atom that was within reach and how well its hole heals. All the methods share those structures, so their agreement doesn't make such a jump a trend in etching. None has been checked against a measurement. RPBE and rev-vdW-DF2 are single points on the r²SCAN+rVV10 structures and lattice, and of those only rev-vdW-DF2 has dispersion. The cell keeps the untreated lattice, so a modified layer can be strained. Energies have no zero-point, thermal or spin–orbit terms, and none is a barrier."], "members": [{"member": "1.3 per nm², or 1/12 for each (1×1) cell of the unreconstructed face", "note": "Bonds cut: 9 Rh–Rh and 1 Rh–Br. Its own record lists a doubt.", "r²SCAN+rVV10": 7.08, "RPBE": 5.97, "rev-vdW-DF2": 7.32}, {"member": "4.0 per nm², or 1/4 for each (1×1) cell of the unreconstructed face", "note": "Bonds cut: 9 Rh–Rh and 1 Rh–Br. Its own record lists a doubt.", "r²SCAN+rVV10": 6.99, "RPBE": 5.8, "rev-vdW-DF2": 7.19}, {"member": "5.4 per nm², or 1/3 for each (1×1) cell of the unreconstructed face", "note": "Bonds cut: 9 Rh–Rh and 1 Rh–Br. Its own record lists a doubt.", "r²SCAN+rVV10": 6.76, "RPBE": 5.57, "rev-vdW-DF2": 6.97}], "agreement": {"margin": 0.03, "all methods": {"on_each_member's_sign": {"agree": 3, "disagree": 0}, "on_each_pair's_order": {"agree": 3, "disagree": 0}}, "RPBE against r²SCAN+rVV10": {"on_each_member's_sign": {"agree": 3, "disagree": 0}, "on_each_pair's_order": {"agree": 3, "disagree": 0}, "mean_difference": -1.16, "mean_absolute_difference_as_percent_of_the_mean_size": 16.8, "mean_absolute_difference_in_changes_between_members_as_percent_of_their_mean_size": 25.0}, "rev-vdW-DF2 against r²SCAN+rVV10": {"on_each_member's_sign": {"agree": 3, "disagree": 0}, "on_each_pair's_order": {"agree": 3, "disagree": 0}, "mean_difference": 0.217, "mean_absolute_difference_as_percent_of_the_mean_size": 3.1, "mean_absolute_difference_in_changes_between_members_as_percent_of_their_mean_size": 12.5}}}, {"quantity": "the energy to take off RhBr₃(g), in eV", "methods_and_checks": ["r²SCAN+rVV10. Each value is one local removal from the lowest structure that a search found, with ligands from within 5 Å. What stays behind was only relaxed, so a value is an upper bound, and can jump by several eV between members with the atom that was within reach and how well its hole heals. All the methods share those structures, so their agreement doesn't make such a jump a trend in etching. None has been checked against a measurement. RPBE and rev-vdW-DF2 are single points on the r²SCAN+rVV10 structures and lattice, and of those only rev-vdW-DF2 has dispersion. The cell keeps the untreated lattice, so a modified layer can be strained. Energies have no zero-point, thermal or spin–orbit terms, and none is a barrier."], "members": [{"member": "4.0 per nm², or 1/4 for each (1×1) cell of the unreconstructed face", "note": "Bonds cut: 9 Rh–Rh and 8 Rh–Br. It had 1 of its 3 ligands, and took 2 from other atoms. Its own record lists a doubt.", "r²SCAN+rVV10": 8.92, "RPBE": 5.84, "rev-vdW-DF2": 8.25}, {"member": "5.4 per nm², or 1/3 for each (1×1) cell of the unreconstructed face", "note": "Bonds cut: 9 Rh–Rh and 8 Rh–Br. It had 1 of its 3 ligands, and took 2 from other atoms. Its own record lists a doubt.", "r²SCAN+rVV10": 8.77, "RPBE": 5.51, "rev-vdW-DF2": 8.06}, {"member": "8.0 per nm², or 1/2 for each (1×1) cell of the unreconstructed face", "note": "Bonds cut: 9 Rh–Rh and 5 Rh–Br. It had 1 of its 3 ligands, and took 2 from other atoms. Its own record lists a doubt.", "r²SCAN+rVV10": 5.4, "RPBE": 2.2, "rev-vdW-DF2": 5.04}, {"member": "12.1 per nm², or 3/4 for each (1×1) cell of the unreconstructed face", "note": "Bonds cut: 3 Rh–Br. It had 3 of its 3 ligands already. Its own record lists a doubt.", "r²SCAN+rVV10": 2.67, "RPBE": 1.05, "rev-vdW-DF2": 2.58}, {"member": "16.1 per nm², or 1 for each (1×1) cell of the unreconstructed face", "note": "Bonds cut: 4 Rh–Br. It had 3 of its 3 ligands already. Its own record lists a doubt.", "r²SCAN+rVV10": 2.93, "RPBE": 0.74, "rev-vdW-DF2": 2.81}], "agreement": {"margin": 0.03, "all methods": {"on_each_member's_sign": {"agree": 5, "disagree": 0}, "on_each_pair's_order": {"agree": 9, "disagree": 1}}, "RPBE against r²SCAN+rVV10": {"on_each_member's_sign": {"agree": 5, "disagree": 0}, "on_each_pair's_order": {"agree": 9, "disagree": 1}, "mean_difference": -2.67, "mean_absolute_difference_as_percent_of_the_mean_size": 46.5, "mean_absolute_difference_in_changes_between_members_as_percent_of_their_mean_size": 23.4}, "rev-vdW-DF2 against r²SCAN+rVV10": {"on_each_member's_sign": {"agree": 5, "disagree": 0}, "on_each_pair's_order": {"agree": 10, "disagree": 0}, "mean_difference": -0.39, "mean_absolute_difference_as_percent_of_the_mean_size": 6.8, "mean_absolute_difference_in_changes_between_members_as_percent_of_their_mean_size": 9.8}}}, {"quantity": "the energy to take off RhBr₂(g), in eV", "methods_and_checks": ["r²SCAN+rVV10. Each value is one local removal from the lowest structure that a search found, with ligands from within 5 Å. What stays behind was only relaxed, so a value is an upper bound, and can jump by several eV between members with the atom that was within reach and how well its hole heals. All the methods share those structures, so their agreement doesn't make such a jump a trend in etching. None has been checked against a measurement. RPBE and rev-vdW-DF2 are single points on the r²SCAN+rVV10 structures and lattice, and of those only rev-vdW-DF2 has dispersion. The cell keeps the untreated lattice, so a modified layer can be strained. Energies have no zero-point, thermal or spin–orbit terms, and none is a barrier."], "members": [{"member": "12.1 per nm², or 3/4 for each (1×1) cell of the unreconstructed face", "note": "Bonds cut: 3 Rh–Br. It had 2 of its 2 ligands already. Its own record lists a doubt.", "r²SCAN+rVV10": 3.0, "RPBE": 1.86, "rev-vdW-DF2": 3.02}, {"member": "16.1 per nm², or 1 for each (1×1) cell of the unreconstructed face", "note": "Bonds cut: 4 Rh–Br. It had 2 of its 2 ligands already. Its own record lists a doubt.", "r²SCAN+rVV10": 3.45, "RPBE": 1.54, "rev-vdW-DF2": 3.35}], "agreement": {"margin": 0.03, "all methods": {"on_each_member's_sign": {"agree": 2, "disagree": 0}, "on_each_pair's_order": {"agree": 0, "disagree": 1}}, "RPBE against r²SCAN+rVV10": {"on_each_member's_sign": {"agree": 2, "disagree": 0}, "on_each_pair's_order": {"agree": 0, "disagree": 1}, "mean_difference": -1.52, "mean_absolute_difference_as_percent_of_the_mean_size": 47.3, "mean_absolute_difference_in_changes_between_members_as_percent_of_their_mean_size": 171.1}, "rev-vdW-DF2 against r²SCAN+rVV10": {"on_each_member's_sign": {"agree": 2, "disagree": 0}, "on_each_pair's_order": {"agree": 1, "disagree": 0}, "mean_difference": -0.04, "mean_absolute_difference_as_percent_of_the_mean_size": 1.9, "mean_absolute_difference_in_changes_between_members_as_percent_of_their_mean_size": 26.7}}}]}